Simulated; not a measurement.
{"material": "amorphous Sc₀.₅Zr₀.₅O₁.₅N₀.₁₇ on GaN", "family": "amorphous insulators on GaN and silicon carbide", "design": {"channel": "GaN", "host": "Sc", "guest": "Zr", "share": 0.5, "nitrogen": 0.1}, "what": "one periodic stack of amorphous Sc₀.₅Zr₀.₅O₁.₅N₀.₁₇ and GaN(0001), with two interfaces", "formula": "Ga120Sc20Zr20H18N128O67", "method": "Quenched from the melt with the learned potential PET-MAD, and partly relaxed in r²SCAN with the channel's inner planes held. The barriers use this stack's line-up, HSE06 edges for the channel, and dielectric-dependent PBE0 edges for the vibrating glass. The channel is two mirrored halves, whose backs are capped with hydrogen and face each other across a gap.", "check_against_measurements": {"summary": "Barriers for holes were compared with 18 photoemission values from three groups, mostly of simple oxides on GaN. A change of insulator within one group's values was 0.63 eV off, against 1.03 eV for predicting no change, but among the metal oxides alone it was hardly better than predicting no change. Barriers for electrons failed the same check (1.6 eV off, no better than no change), and oxynitrides, the interface's own dipole and the other properties are unchecked.", "properties": {"barrier for holes": {"bar": "missed, with an error in a change of 0.63 eV, where 0.5 was allowed and predicting no change gives 1.03", "least_change_taken_as_resolved": "0.65 eV"}}, "failed": {"barrier for electrons": "an error in a change of 1.63 eV, against a bar of 0.50 and 1.60 for predicting no change"}}, "known_limit": "Against 12 measured cases on GaN and SiC, ten of this method's conduction edges were within about 0.8 eV, as often high as low. MgO's was about 3 eV too low, and that of an oxide of Al and Ti 1.5 eV too high. So a change in the barrier for electrons between insulators was no better than predicting none.", "caveats": ["By our own rule, a cell is partly crystallised if its cations' strongest Bragg peak is over half a perfect crystal's. Glassy ones have 0.15 to 0.4 of it, and some lie between.", "The hybrid's gaps of these glasses can miss those of real films by about 2 eV either way. Silica's is 9.9 eV against a measured 8.9 (Afanas'ev and Stesmans, 2000), and MgO's barriers on GaN are 2.3 eV for holes and 0.1 for electrons, against a measured 1.2 and 2.8 (Supardan and colleagues, 2019)."], "against_photoemission": "This very pair wasn't compared. In the check's ZrO₂ on GaN, the insulator's conduction edge over the channel's valence edge is 0.32 eV below one group's measured value, and the barrier for holes is 0.75 eV above one group's measured value. Nitrogen moves the valence edge, and this design may miss by another amount.", "quench_ps": 13.8, "partly_crystallised": false, "strongest_bragg_peak_of_the_cations": 0.29, "barriers_ev": {"electrons": 0.901, "holes": 0.751}, "r2scan_gap_at_one_k_point_ev": 2.339, "largest_force_left_ev_angstrom": 0.066, "structure_from_learned_potential": {"lattice_angstrom": [[9.567, 5.524, 0.0], [-9.567, 5.524, 0.0], [0.0, 0.0, 44.436]], "sites_fractional": [["Ga", 0.0022, 0.5062, 0.6321], ["Ga", 0.1707, 0.8392, 0.6301], ["Ga", 0.0045, 0.011, 0.6273], ["Ga", 0.1674, 0.339, 0.631], ["Ga", 0.3402, 0.6756, 0.6326], ["Ga", 0.337, 0.1746, 0.6331], ["Ga", 0.505, 0.5096, 0.6318], ["Ga", 0.6707, 0.8417, 0.6305], ["Ga", 0.5026, 0.0085, 0.6303], ["Ga", 0.6732, 0.3446, 0.6319], ["Ga", 0.8353, 0.676, 0.6316], ["Ga", 0.8362, 0.1721, 0.6325], ["N", 0.1706, 0.6709, 0.618], ["N", 0.3355, 0.0065, 0.6164], ["N", 0.1742, 0.1771, 0.6159], ["N", 0.3375, 0.5083, 0.6173], ["N", 0.503, 0.8408, 0.617], ["N", 0.5046, 0.3418, 0.618], ["N", 0.6699, 0.6745, 0.6166], ["N", 0.835, 0.0078, 0.616], ["N", 0.6717, 0.1761, 0.6177], ["N", 0.8381, 0.5098, 0.6174], ["N", 0.0028, 0.8392, 0.6168], ["N", 0.999, 0.3391, 0.6169], ["Ga", 0.1672, 0.6666, 0.5733], ["Ga", 0.3338, 0.0013, 0.5729], ["Ga", 0.169, 0.1689, 0.5725], ["Ga", 0.334, 0.5013, 0.5734], ["Ga", 0.4999, 0.8338, 0.573], ["Ga", 0.5003, 0.3343, 0.5736], ["Ga", 0.667, 0.6673, 0.5729], ["Ga", 0.8329, 0.0012, 0.5724], ["Ga", 0.6679, 0.1683, 0.5733], ["Ga", 0.834, 0.501, 0.5732], ["Ga", 0.0001, 0.8333, 0.5727], ["Ga", 0.9995, 0.3337, 0.5732], ["N", 0.0, 0.5, 0.5586], ["N", 0.1667, 0.8333, 0.5586], ["N", 0.0, 0.0, 0.5586], ["N", 0.1667, 0.3333, 0.5586], ["N", 0.3333, 0.6667, 0.5586], ["N", 0.3333, 0.1667, 0.5586], ["N", 0.5, 0.5, 0.5586], ["N", 0.6667, 0.8333, 0.5586], ["N", 0.5, 0.0, 0.5586], ["N", 0.6667, 0.3333, 0.5586], ["N", 0.8333, 0.6667, 0.5586], ["N", 0.8333, 0.1667, 0.5586], ["Ga", 0.0, 0.5, 0.5145], ["Ga", 0.1667, 0.8333, 0.5145], ["Ga", 0.0, 0.0, 0.5145], ["Ga", 0.1667, 0.3333, 0.5145], ["Ga", 0.3333, 0.6667, 0.5145], ["Ga", 0.3333, 0.1667, 0.5145], ["Ga", 0.5, 0.5, 0.5145], ["Ga", 0.6667, 0.8333, 0.5145], ["Ga", 0.5, 0.0, 0.5145], ["Ga", 0.6667, 0.3333, 0.5145], ["Ga", 0.8333, 0.6667, 0.5145], ["Ga", 0.8333, 0.1667, 0.5145], ["N", 0.1667, 0.6667, 0.5001], ["N", 0.3333, 1.0, 0.5001], ["N", 0.1667, 0.1667, 0.5001], ["N", 0.3333, 0.5, 0.5001], ["N", 0.5, 0.8333, 0.5001], ["N", 0.5, 0.3333, 0.5001], ["N", 0.6667, 0.6667, 0.5001], ["N", 0.8333, 1.0, 0.5001], ["N", 0.6667, 0.1667, 0.5001], ["N", 0.8333, 0.5, 0.5001], ["N", 0.0, 0.8333, 0.5001], ["N", 1.0, 0.3333, 0.5001], ["Ga", 0.1667, 0.6667, 0.4561], ["Ga", 0.3333, 1.0, 0.4561], ["Ga", 0.1667, 0.1667, 0.4561], ["Ga", 0.3333, 0.5, 0.4561], ["Ga", 0.5, 0.8333, 0.4561], ["Ga", 0.5, 0.3333, 0.4561], ["Ga", 0.6667, 0.6667, 0.4561], ["Ga", 0.8333, 1.0, 0.4561], ["Ga", 0.6667, 0.1667, 0.4561], ["Ga", 0.8333, 0.5, 0.4561], ["Ga", 0.0, 0.8333, 0.4561], ["Ga", 1.0, 0.3333, 0.4561], ["N", 0.0, 0.5, 0.4417], ["N", 0.1667, 0.8333, 0.4417], ["N", 0.0, 0.0, 0.4417], ["N", 0.1667, 0.3333, 0.4417], ["N", 0.3333, 0.6667, 0.4417], ["N", 0.3333, 0.1667, 0.4417], ["N", 0.5, 0.5, 0.4417], ["N", 0.6667, 0.8333, 0.4417], ["N", 0.5, 0.0, 0.4417], ["N", 0.6667, 0.3333, 0.4417], ["N", 0.8333, 0.6667, 0.4417], ["N", 0.8333, 0.1667, 0.4417], ["Ga", 0.0, 0.5, 0.3976], ["Ga", 0.1667, 0.8333, 0.3976], ["Ga", 0.0, 0.0, 0.3976], ["Ga", 0.1667, 0.3333, 0.3976], ["Ga", 0.3333, 0.6667, 0.3976], ["Ga", 0.3333, 0.1667, 0.3976], ["Ga", 0.5, 0.5, 0.3976], ["Ga", 0.6667, 0.8333, 0.3976], ["Ga", 0.5, 0.0, 0.3976], ["Ga", 0.6667, 0.3333, 0.3976], ["Ga", 0.8333, 0.6667, 0.3976], ["Ga", 0.8333, 0.1667, 0.3976], ["N", 0.1667, 0.6667, 0.3832], ["N", 0.3333, 1.0, 0.3832], ["N", 0.1667, 0.1667, 0.3832], ["N", 0.3333, 0.5, 0.3832], ["N", 0.5, 0.8333, 0.3832], ["N", 0.5, 0.3333, 0.3832], ["N", 0.6667, 0.6667, 0.3832], ["N", 0.8333, 1.0, 0.3832], ["N", 0.6667, 0.1667, 0.3832], ["N", 0.8333, 0.5, 0.3832], ["N", 0.0, 0.8333, 0.3832], ["N", 1.0, 0.3333, 0.3832], ["H", 0.3333, 1.0, 0.3603], ["H", 0.1667, 0.1667, 0.3603], ["H", 0.3333, 0.5, 0.3603], ["H", 0.5, 0.8333, 0.3603], ["H", 0.6667, 0.6667, 0.3603], ["H", 0.6667, 0.1667, 0.3603], ["H", 0.8333, 0.5, 0.3603], ["H", 0.0, 0.8333, 0.3603], ["H", 1.0, 0.3333, 0.3603], ["Ga", 0.9985, 0.4946, 0.9966], ["Ga", 0.1635, 0.8281, 0.0022], ["Ga", 0.9986, 0.9947, 0.9983], ["Ga", 0.163, 0.3256, 0.9995], ["Ga", 0.3321, 0.6599, 0.0017], ["Ga", 0.3307, 0.1615, 0.0], ["Ga", 0.495, 0.4945, 0.0013], ["Ga", 0.6633, 0.8279, 0.9994], ["Ga", 0.4959, 0.9937, 0.0019], ["Ga", 0.6692, 0.3285, 0.9996], ["Ga", 0.831, 0.6628, 0.002], ["Ga", 0.8325, 0.1632, 0.9992], ["N", 0.1633, 0.6597, 0.014], ["N", 0.3312, 0.9967, 0.0152], ["N", 0.1636, 0.1602, 0.0145], ["N", 0.3283, 0.4916, 0.0149], ["N", 0.499, 0.8283, 0.0153], ["N", 0.5003, 0.3286, 0.0136], ["N", 0.6615, 0.662, 0.0148], ["N", 0.8315, 0.9955, 0.0133], ["N", 0.6656, 0.1615, 0.014], ["N", 0.8342, 0.4966, 0.0141], ["N", 0.9975, 0.8299, 0.0149], ["N", 0.998, 0.3291, 0.0134], ["Ga", 0.1654, 0.6648, 0.0582], ["Ga", 0.3333, 0.0002, 0.0589], ["Ga", 0.1661, 0.1657, 0.0582], ["Ga", 0.3323, 0.4985, 0.0587], ["Ga", 0.5004, 0.8327, 0.0588], ["Ga", 0.5003, 0.3326, 0.0581], ["Ga", 0.666, 0.6665, 0.0587], ["Ga", 0.8334, 0.9995, 0.0577], ["Ga", 0.6672, 0.1664, 0.0583], ["Ga", 0.8342, 0.4994, 0.0581], ["Ga", 0.9997, 0.8336, 0.0587], ["Ga", 0.9999, 0.3331, 0.0577], ["N", 0.0, 0.5, 0.0729], ["N", 0.1667, 0.8333, 0.0729], ["N", 0.0, 0.0, 0.0729], ["N", 0.1667, 0.3333, 0.0729], ["N", 0.3333, 0.6667, 0.0729], ["N", 0.3333, 0.1667, 0.0729], ["N", 0.5, 0.5, 0.0729], ["N", 0.6667, 0.8333, 0.0729], ["N", 0.5, 0.0, 0.0729], ["N", 0.6667, 0.3333, 0.0729], ["N", 0.8333, 0.6667, 0.0729], ["N", 0.8333, 0.1667, 0.0729], ["Ga", 0.0, 0.5, 0.1169], ["Ga", 0.1667, 0.8333, 0.1169], ["Ga", 0.0, 0.0, 0.1169], ["Ga", 0.1667, 0.3333, 0.1169], ["Ga", 0.3333, 0.6667, 0.1169], ["Ga", 0.3333, 0.1667, 0.1169], ["Ga", 0.5, 0.5, 0.1169], ["Ga", 0.6667, 0.8333, 0.1169], ["Ga", 0.5, 0.0, 0.1169], ["Ga", 0.6667, 0.3333, 0.1169], ["Ga", 0.8333, 0.6667, 0.1169], ["Ga", 0.8333, 0.1667, 0.1169], ["N", 0.1667, 0.6667, 0.1313], ["N", 0.3333, 1.0, 0.1313], ["N", 0.1667, 0.1667, 0.1313], ["N", 0.3333, 0.5, 0.1313], ["N", 0.5, 0.8333, 0.1313], ["N", 0.5, 0.3333, 0.1313], ["N", 0.6667, 0.6667, 0.1313], ["N", 0.8333, 1.0, 0.1313], ["N", 0.6667, 0.1667, 0.1313], ["N", 0.8333, 0.5, 0.1313], ["N", 0.0, 0.8333, 0.1313], ["N", 1.0, 0.3333, 0.1313], ["Ga", 0.1667, 0.6667, 0.1753], ["Ga", 0.3333, 1.0, 0.1753], ["Ga", 0.1667, 0.1667, 0.1753], ["Ga", 0.3333, 0.5, 0.1753], ["Ga", 0.5, 0.8333, 0.1753], ["Ga", 0.5, 0.3333, 0.1753], ["Ga", 0.6667, 0.6667, 0.1753], ["Ga", 0.8333, 1.0, 0.1753], ["Ga", 0.6667, 0.1667, 0.1753], ["Ga", 0.8333, 0.5, 0.1753], ["Ga", 0.0, 0.8333, 0.1753], ["Ga", 1.0, 0.3333, 0.1753], ["N", 0.0, 0.5, 0.1897], ["N", 0.1667, 0.8333, 0.1897], ["N", 0.0, 0.0, 0.1897], ["N", 0.1667, 0.3333, 0.1897], ["N", 0.3333, 0.6667, 0.1897], ["N", 0.3333, 0.1667, 0.1897], ["N", 0.5, 0.5, 0.1897], ["N", 0.6667, 0.8333, 0.1897], ["N", 0.5, 0.0, 0.1897], ["N", 0.6667, 0.3333, 0.1897], ["N", 0.8333, 0.6667, 0.1897], ["N", 0.8333, 0.1667, 0.1897], ["Ga", 0.0, 0.5, 0.2338], ["Ga", 0.1667, 0.8333, 0.2338], ["Ga", 0.0, 0.0, 0.2338], ["Ga", 0.1667, 0.3333, 0.2338], ["Ga", 0.3333, 0.6667, 0.2338], ["Ga", 0.3333, 0.1667, 0.2338], ["Ga", 0.5, 0.5, 0.2338], ["Ga", 0.6667, 0.8333, 0.2338], ["Ga", 0.5, 0.0, 0.2338], ["Ga", 0.6667, 0.3333, 0.2338], ["Ga", 0.8333, 0.6667, 0.2338], ["Ga", 0.8333, 0.1667, 0.2338], ["N", 0.1667, 0.6667, 0.2482], ["N", 0.3333, 1.0, 0.2482], ["N", 0.1667, 0.1667, 0.2482], ["N", 0.3333, 0.5, 0.2482], ["N", 0.5, 0.8333, 0.2482], ["N", 0.5, 0.3333, 0.2482], ["N", 0.6667, 0.6667, 0.2482], ["N", 0.8333, 1.0, 0.2482], ["N", 0.6667, 0.1667, 0.2482], ["N", 0.8333, 0.5, 0.2482], ["N", 0.0, 0.8333, 0.2482], ["N", 1.0, 0.3333, 0.2482], ["H", 0.3333, 1.0, 0.2712], ["H", 0.1667, 0.1667, 0.2712], ["H", 0.3333, 0.5, 0.2712], ["H", 0.5, 0.8333, 0.2712], ["H", 0.6667, 0.6667, 0.2712], ["H", 0.6667, 0.1667, 0.2712], ["H", 0.8333, 0.5, 0.2712], ["H", 0.0, 0.8333, 0.2712], ["H", 1.0, 0.3333, 0.2712], ["N", 0.9952, 0.9811, 0.9552], ["Zr", 0.4954, 0.4398, 0.7522], ["Zr", 0.1596, 0.0, 0.6916], ["O", 0.4849, 0.8392, 0.7944], ["O", 0.4878, 0.9735, 0.9603], ["Sc", 0.4733, 0.2764, 0.8139], ["O", 0.1774, 0.577, 0.7799], ["O", 0.4826, 0.6223, 0.7311], ["O", 0.4118, 0.5674, 0.7928], ["O", 0.3478, 0.6639, 0.9604], ["Zr", 0.325, 0.4918, 0.6968], ["O", 0.504, 0.3339, 0.9048], ["Zr", 0.8744, 0.0246, 0.8006], ["O", 0.366, 0.6668, 0.8515], ["O", 0.8277, 0.1582, 0.9558], ["O", 0.8601, 0.39, 0.7317], ["N", 0.3129, 0.1452, 0.8459], ["O", 0.3554, 0.6975, 0.6756], ["Zr", 0.4947, 0.1586, 0.8833], ["O", 0.4508, 0.9927, 0.849], ["O", 0.8396, 0.403, 0.793], ["O", 0.3082, 0.349, 0.7285], ["O", 0.0189, 0.6756, 0.7271], ["O", 0.1817, 0.1511, 0.9072], ["N", 0.6718, 0.1427, 0.8988], ["Zr", 0.0021, 0.345, 0.6992], ["O", 0.9383, 0.6843, 0.7828], ["Zr", 0.8284, 0.5331, 0.7019], ["O", 0.1601, 0.3016, 0.958], ["Zr", 0.529, 0.902, 0.7035], ["Sc", 0.6556, 0.5055, 0.8758], ["Zr", 0.2025, 0.44, 0.8073], ["Sc", 0.377, 0.0019, 0.7558], ["O", 0.344, 0.2886, 0.7825], ["N", 0.3538, 0.8255, 0.7303], ["O", 0.9985, 0.8277, 0.9066], ["O", 0.228, 0.0382, 0.7354], ["O", 0.1765, 0.8388, 0.9602], ["Sc", 0.6571, 0.4847, 0.9401], ["O", 0.5152, 0.0256, 0.6719], ["O", 0.1911, 0.6663, 0.9021], ["O", 0.9884, 0.4755, 0.9556], ["Zr", 0.6941, 0.2366, 0.7619], ["O", 0.614, 0.6037, 0.8421], ["Sc", 0.5217, 0.1996, 0.6953], ["Zr", 0.535, 0.7239, 0.8259], ["O", 0.9916, 0.5148, 0.6751], ["O", 0.4835, 0.4866, 0.9584], ["O", 0.6485, 0.644, 0.9095], ["O", 0.9669, 0.0648, 0.8423], ["Zr", 0.7718, 0.6353, 0.8089], ["O", 0.8514, 0.5899, 0.8475], ["O", 0.0125, 0.0258, 0.6686], ["Sc", 0.0092, 0.6681, 0.8848], ["Zr", 0.8212, 0.1008, 0.8726], ["Zr", 0.1589, 0.1787, 0.8624], ["O", 0.3365, 0.9803, 0.9062], ["O", 0.6799, 0.8564, 0.6721], ["Zr", 0.1722, 0.9859, 0.9331], ["O", 0.0157, 0.004, 0.7776], ["O", 0.1723, 0.5193, 0.7206], ["O", 0.8144, 0.6689, 0.6736], ["Sc", 0.1632, 0.1938, 0.7571], ["O", 0.1639, 0.7966, 0.8547], ["N", 0.1562, 0.3624, 0.6722], ["N", 0.52, 0.1419, 0.7901], ["O", 0.5484, 0.2989, 0.7362], ["O", 0.7957, 0.5148, 0.9076], ["O", 0.3188, 0.4811, 0.9081], ["O", 0.808, 0.9768, 0.9091], ["O", 0.3167, 0.1564, 0.9581], ["Sc", 0.8463, 0.3659, 0.9271], ["O", 0.5788, 0.0876, 0.7284], ["Sc", 0.1878, 0.6967, 0.701], ["O", 0.8049, 0.6639, 0.9608], ["O", 0.6601, 0.8259, 0.9565], ["Sc", 0.327, 0.3252, 0.9329], ["Sc", 0.3428, 0.8113, 0.8741], ["O", 0.7543, 0.8037, 0.7992], ["Zr", 0.644, 0.0012, 0.933], ["N", 0.3379, 0.16, 0.6752], ["Sc", 0.3742, 0.693, 0.7622], ["Sc", 0.596, 0.0314, 0.8153], ["Zr", 0.1555, 0.4658, 0.8809], ["Sc", 0.3128, 0.7978, 0.939], ["O", 0.6919, 0.8965, 0.7251], ["O", 0.6862, 0.3613, 0.6746], ["O", 0.7549, 0.1009, 0.7812], ["Zr", 0.8625, 0.402, 0.8391], ["O", 0.4806, 0.8231, 0.9104], ["O", 0.701, 0.5718, 0.7283], ["O", 0.0717, 0.4666, 0.8355], ["O", 0.0725, 0.2582, 0.7892], ["O", 0.2184, 0.9004, 0.7842], ["Zr", 0.8729, 0.0138, 0.7022], ["Sc", 0.0447, 0.8575, 0.7568], ["Sc", 0.2656, 0.9547, 0.8271], ["O", 0.688, 0.3384, 0.9578], ["O", 0.1654, 0.8366, 0.6726], ["Sc", 0.9935, 0.547, 0.7645], ["O", 0.2395, 0.3748, 0.8489], ["N", 0.0123, 0.2518, 0.8906], ["Zr", 0.8309, 0.8145, 0.9307], ["O", 0.5074, 0.5407, 0.6737], ["O", 0.6167, 0.4653, 0.7903], ["O", 0.9604, 0.9053, 0.7193], ["O", 0.6226, 0.326, 0.8507], ["O", 0.8502, 0.1687, 0.6751], ["Sc", 0.6593, 0.6939, 0.7013], ["O", 0.682, 0.9292, 0.8399], ["Sc", 0.4794, 0.648, 0.9298], ["O", 0.999, 0.1881, 0.7263], ["O", 0.9562, 0.4557, 0.8836], ["O", 0.7838, 0.1976, 0.8377], ["Sc", 0.9993, 0.1585, 0.9339]]}, "structure_after_r2scan": {"lattice_angstrom": [[9.567, 5.524, 0.0], [-9.567, 5.524, 0.0], [0.0, 0.0, 44.436]], "sites_fractional": [["Ga", 0.0014, 0.5038, 0.6322], ["Ga", 0.1706, 0.8367, 0.6303], ["Ga", 0.0041, 0.0083, 0.6276], ["Ga", 0.1669, 0.3368, 0.6313], ["Ga", 0.34, 0.6733, 0.6327], ["Ga", 0.3369, 0.1717, 0.6332], ["Ga", 0.5042, 0.5072, 0.6318], ["Ga", 0.6706, 0.8393, 0.6307], ["Ga", 0.5023, 0.0061, 0.6305], ["Ga", 0.6727, 0.3419, 0.6321], ["Ga", 0.8346, 0.6732, 0.6318], ["Ga", 0.8356, 0.1695, 0.6328], ["N", 0.1702, 0.6686, 0.618], ["N", 0.3354, 0.0036, 0.6164], ["N", 0.1734, 0.1746, 0.616], ["N", 0.3371, 0.5062, 0.6173], ["N", 0.503, 0.8388, 0.6171], ["N", 0.5046, 0.3398, 0.618], ["N", 0.6695, 0.6722, 0.6167], ["N", 0.8351, 0.0059, 0.6162], ["N", 0.6715, 0.1739, 0.6178], ["N", 0.8375, 0.5075, 0.6174], ["N", 0.0025, 0.8368, 0.6169], ["N", 0.9983, 0.3369, 0.6171], ["Ga", 0.1673, 0.6664, 0.5735], ["Ga", 0.3337, 0.0009, 0.5729], ["Ga", 0.1689, 0.1687, 0.5727], ["Ga", 0.3339, 0.501, 0.5735], ["Ga", 0.4999, 0.8337, 0.5732], ["Ga", 0.5004, 0.3341, 0.5737], ["Ga", 0.6669, 0.6671, 0.573], ["Ga", 0.833, 0.0011, 0.5726], ["Ga", 0.668, 0.1681, 0.5735], ["Ga", 0.8339, 0.5008, 0.5734], ["Ga", 1.0, 0.833, 0.5728], ["Ga", 0.9994, 0.3335, 0.5734], ["N", 0.0, 0.5, 0.5586], ["N", 0.1667, 0.8333, 0.5586], ["N", 0.0, 0.0, 0.5586], ["N", 0.1667, 0.3333, 0.5586], ["N", 0.3333, 0.6667, 0.5586], ["N", 0.3333, 0.1667, 0.5586], ["N", 0.5, 0.5, 0.5586], ["N", 0.6667, 0.8333, 0.5586], ["N", 0.5, 0.0, 0.5586], ["N", 0.6667, 0.3333, 0.5586], ["N", 0.8333, 0.6667, 0.5586], ["N", 0.8333, 0.1667, 0.5586], ["Ga", 0.0, 0.5, 0.5145], ["Ga", 0.1667, 0.8333, 0.5145], ["Ga", 0.0, 0.0, 0.5145], ["Ga", 0.1667, 0.3333, 0.5145], ["Ga", 0.3333, 0.6667, 0.5145], ["Ga", 0.3333, 0.1667, 0.5145], ["Ga", 0.5, 0.5, 0.5145], ["Ga", 0.6667, 0.8333, 0.5145], ["Ga", 0.5, 0.0, 0.5145], ["Ga", 0.6667, 0.3333, 0.5145], ["Ga", 0.8333, 0.6667, 0.5145], ["Ga", 0.8333, 0.1667, 0.5145], ["N", 0.1667, 0.6667, 0.5001], ["N", 0.3333, 1.0, 0.5001], ["N", 0.1667, 0.1667, 0.5001], ["N", 0.3333, 0.5, 0.5001], ["N", 0.5, 0.8333, 0.5001], ["N", 0.5, 0.3333, 0.5001], ["N", 0.6667, 0.6667, 0.5001], ["N", 0.8333, 1.0, 0.5001], ["N", 0.6667, 0.1667, 0.5001], ["N", 0.8333, 0.5, 0.5001], ["N", 0.0, 0.8333, 0.5001], ["N", 1.0, 0.3333, 0.5001], ["Ga", 0.1667, 0.6667, 0.4561], ["Ga", 0.3333, 1.0, 0.4561], ["Ga", 0.1667, 0.1667, 0.4561], ["Ga", 0.3333, 0.5, 0.4561], ["Ga", 0.5, 0.8333, 0.4561], ["Ga", 0.5, 0.3333, 0.4561], ["Ga", 0.6667, 0.6667, 0.4561], ["Ga", 0.8333, 1.0, 0.4561], ["Ga", 0.6667, 0.1667, 0.4561], ["Ga", 0.8333, 0.5, 0.4561], ["Ga", 0.0, 0.8333, 0.4561], ["Ga", 1.0, 0.3333, 0.4561], ["N", 0.0, 0.5, 0.4417], ["N", 0.1667, 0.8333, 0.4417], ["N", 0.0, 0.0, 0.4417], ["N", 0.1667, 0.3333, 0.4417], ["N", 0.3333, 0.6667, 0.4417], ["N", 0.3333, 0.1667, 0.4417], ["N", 0.5, 0.5, 0.4417], ["N", 0.6667, 0.8333, 0.4417], ["N", 0.5, 0.0, 0.4417], ["N", 0.6667, 0.3333, 0.4417], ["N", 0.8333, 0.6667, 0.4417], ["N", 0.8333, 0.1667, 0.4417], ["Ga", 0.0, 0.5, 0.3976], ["Ga", 0.1667, 0.8333, 0.3976], ["Ga", 0.0, 0.0, 0.3976], ["Ga", 0.1667, 0.3333, 0.3976], ["Ga", 0.3333, 0.6667, 0.3976], ["Ga", 0.3333, 0.1667, 0.3976], ["Ga", 0.5, 0.5, 0.3976], ["Ga", 0.6667, 0.8333, 0.3976], ["Ga", 0.5, 0.0, 0.3976], ["Ga", 0.6667, 0.3333, 0.3976], ["Ga", 0.8333, 0.6667, 0.3976], ["Ga", 0.8333, 0.1667, 0.3976], ["N", 0.1667, 0.6667, 0.3832], ["N", 0.3333, 1.0, 0.3832], ["N", 0.1667, 0.1667, 0.3832], ["N", 0.3333, 0.5, 0.3832], ["N", 0.5, 0.8333, 0.3832], ["N", 0.5, 0.3333, 0.3832], ["N", 0.6667, 0.6667, 0.3832], ["N", 0.8333, 1.0, 0.3832], ["N", 0.6667, 0.1667, 0.3832], ["N", 0.8333, 0.5, 0.3832], ["N", 0.0, 0.8333, 0.3832], ["N", 1.0, 0.3333, 0.3832], ["H", 0.3333, 1.0, 0.3603], ["H", 0.1667, 0.1667, 0.3603], ["H", 0.3333, 0.5, 0.3603], ["H", 0.5, 0.8333, 0.3603], ["H", 0.6667, 0.6667, 0.3603], ["H", 0.6667, 0.1667, 0.3603], ["H", 0.8333, 0.5, 0.3603], ["H", 0.0, 0.8333, 0.3603], ["H", 1.0, 0.3333, 0.3603], ["Ga", 0.997, 0.494, 0.9965], ["Ga", 0.1631, 0.8281, 0.0021], ["Ga", 0.9978, 0.9946, 0.9981], ["Ga", 0.1622, 0.3254, 0.9993], ["Ga", 0.3315, 0.66, 0.0016], ["Ga", 0.3296, 0.1612, 0.9998], ["Ga", 0.4943, 0.4945, 0.0012], ["Ga", 0.6625, 0.8277, 0.9994], ["Ga", 0.4954, 0.9936, 0.0017], ["Ga", 0.6682, 0.3283, 0.9996], ["Ga", 0.8301, 0.6626, 0.0018], ["Ga", 0.8317, 0.1631, 0.999], ["N", 0.1627, 0.6598, 0.0139], ["N", 0.3309, 0.9968, 0.0151], ["N", 0.1632, 0.1604, 0.0146], ["N", 0.3276, 0.4916, 0.0148], ["N", 0.4984, 0.8283, 0.0153], ["N", 0.4993, 0.3285, 0.0136], ["N", 0.6609, 0.6619, 0.0149], ["N", 0.8306, 0.9955, 0.0133], ["N", 0.6651, 0.1614, 0.014], ["N", 0.8333, 0.4965, 0.0142], ["N", 0.9969, 0.8294, 0.0148], ["N", 0.9973, 0.3289, 0.0134], ["Ga", 0.1653, 0.6648, 0.0581], ["Ga", 0.3332, 0.0002, 0.0588], ["Ga", 0.1659, 0.1658, 0.0581], ["Ga", 0.3322, 0.4984, 0.0586], ["Ga", 0.5004, 0.8328, 0.0587], ["Ga", 0.5001, 0.3325, 0.058], ["Ga", 0.6658, 0.6666, 0.0586], ["Ga", 0.8333, 0.9996, 0.0576], ["Ga", 0.6671, 0.1663, 0.0582], ["Ga", 0.8342, 0.4995, 0.058], ["Ga", 0.9996, 0.8336, 0.0586], ["Ga", 0.9998, 0.3332, 0.0576], ["N", 0.0, 0.5, 0.0729], ["N", 0.1667, 0.8333, 0.0729], ["N", 0.0, 0.0, 0.0729], ["N", 0.1667, 0.3333, 0.0729], ["N", 0.3333, 0.6667, 0.0729], ["N", 0.3333, 0.1667, 0.0729], ["N", 0.5, 0.5, 0.0729], ["N", 0.6667, 0.8333, 0.0729], ["N", 0.5, 0.0, 0.0729], ["N", 0.6667, 0.3333, 0.0729], ["N", 0.8333, 0.6667, 0.0729], ["N", 0.8333, 0.1667, 0.0729], ["Ga", 0.0, 0.5, 0.1169], ["Ga", 0.1667, 0.8333, 0.1169], ["Ga", 0.0, 0.0, 0.1169], ["Ga", 0.1667, 0.3333, 0.1169], ["Ga", 0.3333, 0.6667, 0.1169], ["Ga", 0.3333, 0.1667, 0.1169], ["Ga", 0.5, 0.5, 0.1169], ["Ga", 0.6667, 0.8333, 0.1169], ["Ga", 0.5, 0.0, 0.1169], ["Ga", 0.6667, 0.3333, 0.1169], ["Ga", 0.8333, 0.6667, 0.1169], ["Ga", 0.8333, 0.1667, 0.1169], ["N", 0.1667, 0.6667, 0.1313], ["N", 0.3333, 1.0, 0.1313], ["N", 0.1667, 0.1667, 0.1313], ["N", 0.3333, 0.5, 0.1313], ["N", 0.5, 0.8333, 0.1313], ["N", 0.5, 0.3333, 0.1313], ["N", 0.6667, 0.6667, 0.1313], ["N", 0.8333, 1.0, 0.1313], ["N", 0.6667, 0.1667, 0.1313], ["N", 0.8333, 0.5, 0.1313], ["N", 0.0, 0.8333, 0.1313], ["N", 1.0, 0.3333, 0.1313], ["Ga", 0.1667, 0.6667, 0.1753], ["Ga", 0.3333, 1.0, 0.1753], ["Ga", 0.1667, 0.1667, 0.1753], ["Ga", 0.3333, 0.5, 0.1753], ["Ga", 0.5, 0.8333, 0.1753], ["Ga", 0.5, 0.3333, 0.1753], ["Ga", 0.6667, 0.6667, 0.1753], ["Ga", 0.8333, 1.0, 0.1753], ["Ga", 0.6667, 0.1667, 0.1753], ["Ga", 0.8333, 0.5, 0.1753], ["Ga", 0.0, 0.8333, 0.1753], ["Ga", 1.0, 0.3333, 0.1753], ["N", 0.0, 0.5, 0.1897], ["N", 0.1667, 0.8333, 0.1897], ["N", 0.0, 0.0, 0.1897], ["N", 0.1667, 0.3333, 0.1897], ["N", 0.3333, 0.6667, 0.1897], ["N", 0.3333, 0.1667, 0.1897], ["N", 0.5, 0.5, 0.1897], ["N", 0.6667, 0.8333, 0.1897], ["N", 0.5, 0.0, 0.1897], ["N", 0.6667, 0.3333, 0.1897], ["N", 0.8333, 0.6667, 0.1897], ["N", 0.8333, 0.1667, 0.1897], ["Ga", 0.0, 0.5, 0.2338], ["Ga", 0.1667, 0.8333, 0.2338], ["Ga", 0.0, 0.0, 0.2338], ["Ga", 0.1667, 0.3333, 0.2338], ["Ga", 0.3333, 0.6667, 0.2338], ["Ga", 0.3333, 0.1667, 0.2338], ["Ga", 0.5, 0.5, 0.2338], ["Ga", 0.6667, 0.8333, 0.2338], ["Ga", 0.5, 0.0, 0.2338], ["Ga", 0.6667, 0.3333, 0.2338], ["Ga", 0.8333, 0.6667, 0.2338], ["Ga", 0.8333, 0.1667, 0.2338], ["N", 0.1667, 0.6667, 0.2482], ["N", 0.3333, 1.0, 0.2482], ["N", 0.1667, 0.1667, 0.2482], ["N", 0.3333, 0.5, 0.2482], ["N", 0.5, 0.8333, 0.2482], ["N", 0.5, 0.3333, 0.2482], ["N", 0.6667, 0.6667, 0.2482], ["N", 0.8333, 1.0, 0.2482], ["N", 0.6667, 0.1667, 0.2482], ["N", 0.8333, 0.5, 0.2482], ["N", 0.0, 0.8333, 0.2482], ["N", 1.0, 0.3333, 0.2482], ["H", 0.3333, 1.0, 0.2712], ["H", 0.1667, 0.1667, 0.2712], ["H", 0.3333, 0.5, 0.2712], ["H", 0.5, 0.8333, 0.2712], ["H", 0.6667, 0.6667, 0.2712], ["H", 0.6667, 0.1667, 0.2712], ["H", 0.8333, 0.5, 0.2712], ["H", 0.0, 0.8333, 0.2712], ["H", 1.0, 0.3333, 0.2712], ["N", 0.9917, 0.9779, 0.9553], ["Zr", 0.4969, 0.4364, 0.7521], ["Zr", 0.1607, 0.9971, 0.6916], ["O", 0.4829, 0.8353, 0.7946], ["O", 0.4861, 0.9706, 0.9604], ["Sc", 0.4722, 0.274, 0.8141], ["O", 0.177, 0.5706, 0.7799], ["O", 0.4825, 0.6162, 0.7312], ["O", 0.4117, 0.5628, 0.7931], ["O", 0.3443, 0.6614, 0.9605], ["Zr", 0.3243, 0.4858, 0.697], ["O", 0.5005, 0.3307, 0.9051], ["Zr", 0.8775, 0.0241, 0.8001], ["O", 0.363, 0.6612, 0.8514], ["O", 0.8252, 0.1551, 0.9559], ["O", 0.8608, 0.3862, 0.7317], ["N", 0.3114, 0.1409, 0.8464], ["O", 0.3545, 0.6927, 0.6756], ["Zr", 0.491, 0.1546, 0.8832], ["O", 0.4475, 0.9884, 0.8493], ["O", 0.8398, 0.3983, 0.793], ["O", 0.3095, 0.3424, 0.7283], ["O", 0.0189, 0.6708, 0.7273], ["O", 0.1781, 0.1469, 0.9073], ["N", 0.6688, 0.1389, 0.8991], ["Zr", 0.0008, 0.3398, 0.6996], ["O", 0.9377, 0.6803, 0.7832], ["Zr", 0.8289, 0.5291, 0.702], ["O", 0.1565, 0.2985, 0.958], ["Zr", 0.5294, 0.8983, 0.7035], ["Sc", 0.6518, 0.5009, 0.8758], ["Zr", 0.2029, 0.4355, 0.8076], ["Sc", 0.3768, 0.9957, 0.7561], ["O", 0.3435, 0.286, 0.7827], ["N", 0.3535, 0.8197, 0.7304], ["O", 0.9951, 0.824, 0.9069], ["O", 0.2289, 0.0324, 0.7353], ["O", 0.1747, 0.837, 0.9604], ["Sc", 0.6535, 0.4811, 0.94], ["O", 0.5157, 0.0219, 0.6719], ["O", 0.188, 0.6627, 0.902], ["O", 0.9836, 0.473, 0.9557], ["Zr", 0.6937, 0.2326, 0.762], ["O", 0.6136, 0.6018, 0.8424], ["Sc", 0.5226, 0.1953, 0.6956], ["Zr", 0.5339, 0.7208, 0.826], ["O", 0.9911, 0.5107, 0.6751], ["O", 0.4798, 0.4831, 0.9585], ["O", 0.6453, 0.6399, 0.9099], ["O", 0.9634, 0.0586, 0.8424], ["Zr", 0.7709, 0.634, 0.809], ["O", 0.8488, 0.5856, 0.8477], ["O", 0.0122, 0.0199, 0.6688], ["Sc", 0.0066, 0.6652, 0.8847], ["Zr", 0.8167, 0.0948, 0.8722], ["Zr", 0.1555, 0.1736, 0.8623], ["O", 0.3329, 0.9753, 0.9065], ["O", 0.6809, 0.8526, 0.6722], ["Zr", 0.1688, 0.9822, 0.9328], ["O", 0.0182, 0.0003, 0.7777], ["O", 0.172, 0.5135, 0.7205], ["O", 0.8134, 0.6638, 0.6736], ["Sc", 0.165, 0.1898, 0.7572], ["O", 0.1604, 0.7928, 0.8549], ["N", 0.1556, 0.3572, 0.6724], ["N", 0.5196, 0.139, 0.7904], ["O", 0.5515, 0.2964, 0.7363], ["O", 0.7921, 0.5105, 0.9078], ["O", 0.3147, 0.4772, 0.9083], ["O", 0.8052, 0.9737, 0.9092], ["O", 0.3124, 0.1528, 0.9581], ["Sc", 0.8423, 0.3624, 0.927], ["O", 0.5784, 0.082, 0.7286], ["Sc", 0.1878, 0.6918, 0.701], ["O", 0.8012, 0.6603, 0.9608], ["O", 0.6571, 0.8224, 0.9568], ["Sc", 0.324, 0.3213, 0.9327], ["Sc", 0.3408, 0.8066, 0.8739], ["O", 0.7544, 0.8029, 0.7996], ["Zr", 0.641, 0.9968, 0.9329], ["N", 0.3389, 0.156, 0.6751], ["Sc", 0.3745, 0.6877, 0.7625], ["Sc", 0.5943, 0.027, 0.8156], ["Zr", 0.1521, 0.4616, 0.8807], ["Sc", 0.3087, 0.7942, 0.9387], ["O", 0.691, 0.8908, 0.7253], ["O", 0.6859, 0.3566, 0.6747], ["O", 0.7542, 0.0978, 0.7815], ["Zr", 0.8608, 0.3985, 0.8392], ["O", 0.4769, 0.819, 0.9105], ["O", 0.7023, 0.5689, 0.7283], ["O", 0.0697, 0.461, 0.8355], ["O", 0.072, 0.2525, 0.7897], ["O", 0.2184, 0.8949, 0.7842], ["Zr", 0.8723, 0.0085, 0.7024], ["Sc", 0.0446, 0.8521, 0.7568], ["Sc", 0.2635, 0.9498, 0.8272], ["O", 0.6837, 0.3349, 0.958], ["O", 0.1662, 0.8336, 0.6727], ["Sc", 0.9934, 0.5429, 0.7649], ["O", 0.2377, 0.3697, 0.8492], ["N", 0.0096, 0.2471, 0.8904], ["Zr", 0.8276, 0.8112, 0.9307], ["O", 0.506, 0.5366, 0.6735], ["O", 0.6167, 0.4629, 0.7905], ["O", 0.9599, 0.901, 0.7196], ["O", 0.6193, 0.3215, 0.8512], ["O", 0.8499, 0.1654, 0.6753], ["Sc", 0.6588, 0.6892, 0.7013], ["O", 0.6761, 0.9237, 0.841], ["Sc", 0.4752, 0.6436, 0.9297], ["O", 0.9985, 0.1831, 0.7264], ["O", 0.9532, 0.4524, 0.8837], ["O", 0.7799, 0.1937, 0.838], ["Sc", 0.9968, 0.1553, 0.9335]]}, "definitions": "The barrier for holes is the channel's valence edge less the insulator's, and that for electrons is the insulator's conduction edge less the channel's. By our own rule, the glass's valence edge passes over one filled level for every 20 anions, which in oxides usually puts it 0.2 to 0.7 eV under the highest, and with nitrogen can put it further. Its conduction edge passes over up to as many empty levels that are spread over fewer than ten atoms.", "run_times": ["r²SCAN and HSE06 on the channel's crystal (4 atoms): 11 s on 16 vCPUs (Intel Xeon).", "melt, quench and vibrations of the glass with PET-MAD, 6 runs (101 atoms): 1,483 to 1,825 s each on 4 vCPUs (AMD EPYC, Intel Xeon).", "r²SCAN relaxation of the glass in the DFT code, 6 runs (101 atoms): 149 to 513 s each on 16 vCPUs (AMD EPYC, Intel Xeon).", "levels of the glass in the DFT code, once with HSE06 and twice with dielectric-dependent PBE0, 6 runs (101 atoms): 210 to 530 s each on 16 vCPUs (AMD EPYC, Intel Xeon).", "melt and quench of the insulator on the channel with PET-MAD, 10 runs (283 atoms): 1,057 to 1,893 s each on 16 vCPUs (AMD EPYC, Intel Xeon).", "r²SCAN relaxation of the stack in the DFT code, 10 runs (373 atoms): 391 to 630 s each on 16 vCPUs (AMD EPYC, Intel Xeon)."]}